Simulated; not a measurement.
{"formula": "Ag2ZnSiTe4", "space_group": "I-4", "property": "point defect", "of": {"defect": "interstitial H"}, "method": {"name": "HSE06 supercell at one k-point, with the atoms held where r²SCAN+rVV10 left them after a search in PBEsol, and corrected for its size", "program": "VASP 6.6.1, with our DFT code for the band gap and the permittivities, and pydefect 0.10.1 for the correction", "known_error": "Hydrogen's levels were 0.09 eV from measured ones on average in eight semiconductors."}, "notes": ["Charges from +1 to −1 were calculated, in a supercell of 48 atoms whose images lie 11.6 Å apart. There, at one mean-value k-point, away from Γ, VASP relaxed eleven defect structures with PBEsol, and then, with r²SCAN+rVV10, the best at each charge that the defect held. A relaxation stops, often at its first step in the second functional, once it is predicted to gain under 4 meV more in the first or 8 meV in the second, and that gain is counted. One that runs out of steps may have up to 50 meV left. The size correction (after Kumagai and Oba) uses a static permittivity of 11.1 to 11.2 by axis.", "Only its likeliest places were calculated, so a lower one may have been missed. Only the nearest neighbours are listed, so longer bonds may be left out.", "The remaining notes are on the crystal's structure and ground state.", "r²SCAN+rVV10 puts Cu's and Ag's filled d levels too high, so such a compound's gap is typically 0.6 to 1.1 eV too narrow, and can close.", "With spin–orbit coupling a gap in r²SCAN+rVV10 is usually too narrow, so it needn't be nearer the real one than the gap without."], "values": {"host_band_gap_eV": 1.56, "stable_charges": [1, -1], "transition_levels": [{"charges": "+1/-1", "above_valence_band_eV": 0.63, "below_conduction_band_eV": 0.93}]}, "structure": {"cell": {"a": 6.303, "c": 11.82}, "sites": [["Ag", "2a", 0, 0, 0], ["Ag", "2c", 0, 0.5, 0.25], ["Zn", "2b", 0, 0, 0.5], ["Si", "2d", 0, 0.5, 0.75], ["Te", "8g", 0.2242, 0.2593, 0.627]], "relaxed_in": "r²SCAN+rVV10", "starting_structure": "a calculated one, made by putting other elements into a structure from the Materials Project or the Crystallography Open Database and relaxing it with the learned potential PET-OMat"}, "ground_state": {"method": "r²SCAN+rVV10", "program": "our DFT code", "energy_above_hull_meV_per_atom": 0, "magnetic_order": "none"}, "notes_on_the_results": {"notes": ["VASP then ran HSE06 on three of the defect's structures and on the perfect cell, with the atoms held. Those are the states that were stable in r²SCAN or might become so, and the hybrid hasn't tested any other charge. The valence-band top is the perfect cell's highest level, moved by r²SCAN's step from its k-point to the true top, and the gap of 1.6 eV is HSE06's by our DFT code. These values leave out spin–orbit coupling, which narrows the ground state's gap by 0.18 eV.", "As the Fermi level rises through the gap, the defect's charge goes from +1 to −1. (+1/−1) lies 0.63 eV above the valence-band top and 0.93 eV below the conduction-band bottom. It takes more than one electron at once (negative U), and there the charge 0 lies 0.43 eV higher.", "Counting from the valence-band top, the study from r²SCAN+rVV10's energies, in the same gap, has (+1/−1) at 0.52 eV.", "At a charge of +1, it has 1 Te at 1.74 Å and 1 Ag at 1.98 Å. At a charge of −1, it has 1 Si at 1.47 Å, and one Si atom has moved 1.0 Å towards it."]}, "run_times": {"this_property": ["Our DFT code, r²SCAN single point, 2 runs (8 atoms): 7 s (36 k-points) and 16 s (200 k-points) on 4 vCPUs (Intel Xeon).", "Our DFT code, r²SCAN single point with band energies, 3 runs (8 atoms): from 10 s (75 k-points, bands at 4 k-points) to 23 s (36 k-points, bands at 62 k-points) on 4 vCPUs (Intel Xeon), summing to 44 s.", "Our DFT code, HSE06 single point with band energies (8 atoms, 75 k-points, bands at 4 k-points): 75 s on 16 vCPUs (Intel Xeon).", "Our DFT code, r²SCAN DFPT Γ-point phonons, permittivity and Born charges with their ground state (8 atoms, 5×5×5 k-mesh, 6×6×6 k-mesh for the field's response in a reduced basis): 12 min on 16 vCPUs (Intel Xeon).", "pydefect, finite-size charge corrections, 13 runs: 2 to 3 s each on 4 vCPUs (Intel Xeon), summing to 27 s.", "Its runs, timed or not, include those on the perfect crystal, and the semilocal search for the defect's structures."]}}